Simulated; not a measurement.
{"formula": "C13H15NO3", "space_group": "Cc", "property": "band gap", "method": {"name": "HSE06, without phonons or spin–orbit coupling, but for the values that name the coupling", "program": "dft", "known_error": "In our tests on crystals of molecules or rare-gas atoms, HSE06's gap was 2 to 4.6 eV narrower than our G₀W₀'s and 3.8 narrower than one measured band gap, though 0.3 above one edge of absorption."}, "notes": ["Coordinates of k are in the reciprocal axes of the conventional cell."], "structure": {"cell": {"a": 12.489, "b": 12.255, "c": 7.328, "beta": 87.96}, "sites": [["C", "4a", 0, 0.0422, 0], ["C", "4a", 0.0328, 0.337, 0.0301], ["C", "4a", 0.0493, 0.2257, 0.0612], ["C", "4a", 0.087, 0.413, 0.1323], ["C", "4a", 0.1192, 0.1919, 0.1945], ["C", "4a", 0.1563, 0.3803, 0.2664], ["C", "4a", 0.1723, 0.2693, 0.2981], ["C", "4a", 0.1875, 0.2335, 0.6333], ["C", "4a", 0.2454, 0.2336, 0.4453], ["C", "4a", 0.2919, 0.1182, 0.8456], ["C", "4a", 0.3177, 0.3049, 0.8524], ["C", "4a", 0.3744, 0.1364, -0.012], ["C", "4a", 0.3907, 0.2599, -0.0059], ["H", "4a", 0.0801, 0.0097, 0.9684], ["H", "4a", 0.076, 0.4994, 0.1063], ["H", "4a", 0.1346, 0.1061, 0.2173], ["H", "4a", 0.1285, 0.168, 0.6453], ["H", "4a", 0.1477, 0.3117, 0.6589], ["H", "4a", 0.1999, 0.4408, 0.3422], ["H", "4a", 0.2758, 0.1514, 0.4178], ["H", "4a", 0.3133, 0.2895, 0.4513], ["H", "4a", 0.3443, 0.1004, 0.1162], ["H", "4a", 0.3694, 0.2967, 0.1261], ["H", "4a", 0.4471, 0.0925, 0.945], ["H", "4a", 0.4403, 0.4976, 0.4186], ["H", "4a", 0.4726, 0.2843, 0.9573], ["H", "4a", 0.4785, 0.4702, 0.644], ["H", "4a", 0.4787, 0.1382, 0.4252], ["O", "4a", -0.0049, 0.1556, 0.9548], ["O", "4a", 0.2553, 0.0318, 0.795], ["O", "4a", 0.3067, 0.3989, 0.805], ["N", "4a", 0.2627, 0.2184, 0.7774]], "relaxed_in": "r²SCAN+rVV10", "starting_structure": "a measured one from the Crystallography Open Database"}, "values": {"band_gap_eV": 4.85, "gap_type": "indirect, but nearly direct", "valence_top_at": "zone-boundary point k = (1, 0, 0)", "conduction_bottom_at": "zone-boundary point k = (0.5, 0.5, 0.5)", "least_direct_gap_eV": 4.87, "least_direct_gap_at": "zone-boundary point k = (1, 0, 0)", "band_gap_with_spin_orbit_eV": 4.85}, "ground_state": {"method": "r²SCAN+rVV10", "program": "dft", "energy_above_hull_meV_per_atom": 159, "band_gap_eV": 3.93, "magnetic_order": "none"}, "notes_on_the_results": {"notes": ["Spin–orbit coupling doesn't change the gap in r²SCAN on this structure, and so is taken not to change HSE06's.", "The remaining notes are on the crystal's structure and ground state.", "Its volume ends 7% smaller than in the measured structure from which it began. The calculation leaves out thermal and zero-point expansion."]}, "run_times": {"this_property": ["HSE06 single point with band energies (64 atoms, 12 k-points, bands at 4 k-points): 91 s on 16 vCPUs (Intel Xeon).", "r²SCAN single point, 2 runs (64 atoms): 10 s (16 k-points) and 29 s (75 k-points) on 16 vCPUs (Intel Xeon).", "r²SCAN single point with band energies, 2 runs (64 atoms, 16 k-points): 31 s (bands at 52 k-points) and 33 s (bands at 16 k-points) on 16 vCPUs (Intel Xeon).", "r²SCAN+SOC single point with band energies (64 atoms, 16 k-points, with a search for the band edges over many further k-points): 3.7 min on 16 vCPUs (Intel Xeon).", "Together these used 1.8 vCPU-hours.", "Of these, the runs added for a study of the band edges with spin–orbit coupling (methods run: r²SCAN, r²SCAN+SOC) used 86 vCPU-minutes.", "A calculation may also rest on runs that weren't added for it."]}}